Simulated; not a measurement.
{"formula": "Mg9InGa2", "space_group": "P4/mmm", "property": "plasma frequency and Fermi velocity", "method": {"name": "r²SCAN", "program": "The DFT code and BoltzTraP2 26.3.1", "known_error": "In our tests on 28 metals, its plasma frequencies missed the measured ones by 13% in the median and were mostly too high, most of all in the magnets Fe and FeSn, at 1.7 and 2.6 times the measured."}, "notes": ["BoltzTraP2 interpolated the bands from 3641 irreducible k-points. The sums over the Fermi surface are at 300 K, without spin–orbit coupling. The plasma frequency is Drude's, unscreened. All electrons are taken to have one mean free path λ, which isn't calculated. Correlations that make electrons heavier are left out."], "values": {"plasma_frequency_eV": 7.34, "rms_fermi_velocity_1e5_m_per_s": 10.7, "resistivity_times_mean_free_path_1e-16_ohm_m2": 10.2, "lowest_plasma_frequency_eV": 7.15, "highest_plasma_frequency_eV": 7.44, "resistivity_times_mean_free_path_along_best_axis_1e-16_ohm_m2": 9.93, "resistivity_times_mean_free_path_along_worst_axis_1e-16_ohm_m2": 10.7}, "structure": {"cell": {"a": 4.361, "c": 13.094}, "sites": [["Mg", "1a", 0, 0, 0], ["Mg", "2e", 0, 0.5, 0.5], ["Mg", "2g", 0, 0, 0.3373], ["Mg", "4i", 0, 0.5, 0.1749], ["In", "1c", 0.5, 0.5, 0], ["Ga", "2h", 0.5, 0.5, 0.3364]], "relaxed_in": "r²SCAN", "starting_structure": "a calculated one from the Alexandria database"}, "ground_state": {"method": "r²SCAN", "program": "dft", "energy_above_hull_meV_per_atom": 31, "magnetic_order": "none"}, "notes_on_the_results": {"notes": ["The plasma frequency is 7.44 eV in the ab plane and 7.15 along c, with a root mean square of 7.34. On their own k-mesh, these sums have 0.37 states per eV and atom at the Fermi level.", "The resistivity times λ is 9.93 × 10⁻¹⁶ Ω m² in the ab plane and 10.7 along c, with a harmonic mean of 10.2."]}, "run_times": {"this_property": ["r²SCAN single point with band energies (12 atoms, 243 k-points, bands at 44 k-points): 20 s on 4 vCPUs (AMD EPYC).", "r²SCAN single point with band energies, 11 runs (12 atoms, 243 k-points): from 12 s (bands at 216 k-points) to 47 s (bands at 1,820 k-points) on 16 vCPUs (AMD EPYC), summing to 4.1 min.", "BoltzTraP2, band interpolation and Boltzmann transport, 5 runs (12 atoms, 11 bands): from 16 s (44 irreducible k-points) to 40 s (1,397 irreducible k-points) on 4 vCPUs (AMD EPYC), summing to 2.1 min.", "BoltzTraP2, band interpolation and Boltzmann transport (12 atoms, 11 bands, 3,641 irreducible k-points): 72 s on 32 vCPUs (AMD EPYC).", "Together these used 1.9 vCPU-hours."]}}